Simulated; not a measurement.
{"formula": "Sr2Ag3RuO6", "space_group": "C2/m", "property": "infrared spectrum", "method": {"name": "r²SCAN, from the harmonic vibrations at Γ and the Born charges, with those charges from Berry phases, and with the electronic permittivity in HSE06", "program": "dft", "known_error": "In our tests of r²SCAN on 200 measured infrared and Raman lines of 41 crystals, half of the frequencies were within 1.6% and nine in ten within 7%, soft ones worst, but no intensity was compared with a measurement; none of those tests was on a magnet."}, "notes": ["In our tests HSE06's electronic permittivity was 5% below the measured one in MnO, and 7 to 25% below PBEsol+U's in four oxides.", "By symmetry, the optical modes are 7Ag + 8Bg, seen in Raman spectra alone; and 7Au + 11Bu, seen in infrared spectra alone.", "Only a few kinds of bond are examined in naming a mode's motion, so it may also stretch others.", "The lines are at their harmonic, transverse frequencies, and a negative one is imaginary. Stability away from Γ wasn't calculated. Intensities are areas, averaged over directions and for a mole of the formula as it's written. A relative one has the largest as 100, and is null where symmetry forbids the line. Brackets give the direction of the field that is absorbed. Only the main shares of the kinetic energy are given.", "The remaining notes are on the crystal's structure and ground state.", "r²SCAN can choose the wrong magnetic order, or give one to a crystal that really has none."], "caution": "Some of these results are doubtful; see the notes after them.", "structure": {"cell": {"a": 6.035, "b": 10.613, "c": 6.568, "beta": 108.94}, "sites": [["Ag", "2a", 0, 0, 0], ["Ag", "4g", 0, 0.3655, 0], ["Sr", "4h", 0, 0.1672, 0.5], ["Ru", "2d", 0, 0.5, 0.5], ["O", "4i", 0.1653, 0, 0.3272], ["O", "8j", 0.0733, 0.3646, 0.3275]], "relaxed_in": "r²SCAN", "starting_structure": "a calculated one from the Alexandria database"}, "values": {"infrared_active_lines": 18, "strongest_line_cm-1": null, "as_calculated_for_the_unstable_structure": {"strongest_line_cm-1": 550, "its_intensity_km_per_mol": 3262, "total_intensity_km_per_mol": 8820, "highest_polar_longitudinal_frequency_cm-1": 676, "lines": [{"frequency_cm-1": -29, "symmetry": "Bg", "relative_intensity": null, "raman_active": true, "kinetic_energy": "Sr 56%, Ag 34%"}, {"frequency_cm-1": 53, "symmetry": "Au (∥ b)", "relative_intensity": 0, "raman_active": false, "kinetic_energy": "Ag 100%"}, {"frequency_cm-1": 56, "symmetry": "Bu (⊥ b)", "relative_intensity": 0, "raman_active": false, "kinetic_energy": "Ag 96%"}, {"frequency_cm-1": 64, "symmetry": "Bg", "relative_intensity": null, "raman_active": true, "kinetic_energy": "Ag 65%, Sr 31%"}, {"frequency_cm-1": 87, "symmetry": "Au (∥ b)", "relative_intensity": 0, "raman_active": false, "kinetic_energy": "Ag 53%, Sr 31%"}, {"frequency_cm-1": 88, "symmetry": "Bu (⊥ b)", "relative_intensity": 0, "raman_active": false, "kinetic_energy": "Ag 54%, Sr 30%"}, {"frequency_cm-1": 110, "symmetry": "Ag", "relative_intensity": null, "raman_active": true, "kinetic_energy": "Ag 100%"}, {"frequency_cm-1": 117, "symmetry": "Bu (⊥ b)", "relative_intensity": 0, "raman_active": false, "kinetic_energy": "Sr 69%, Ru 16%"}, {"frequency_cm-1": 125, "symmetry": "Bg", "relative_intensity": null, "raman_active": true, "kinetic_energy": "Ag 74%, O 17%"}, {"frequency_cm-1": 138, "symmetry": "Bu (⊥ b)", "relative_intensity": 0, "raman_active": false, "kinetic_energy": "Ag 76%"}, {"frequency_cm-1": 184, "symmetry": "Ag", "relative_intensity": null, "raman_active": true, "kinetic_energy": "Sr 98%"}, {"frequency_cm-1": 191, "symmetry": "Bg", "relative_intensity": null, "raman_active": true, "kinetic_energy": "Sr 88%"}, {"frequency_cm-1": 208, "symmetry": "Au (∥ b)", "relative_intensity": 9, "raman_active": false, "kinetic_energy": "Sr 43%, Ru 37%, O 18%"}, {"frequency_cm-1": 225, "symmetry": "Bu (⊥ b)", "relative_intensity": 9, "raman_active": false, "kinetic_energy": "Sr 35%, Ru 33%, O 21%"}, {"frequency_cm-1": 242, "symmetry": "Bg", "relative_intensity": null, "raman_active": true, "kinetic_energy": "O 87%"}, {"frequency_cm-1": 273, "symmetry": "Bu (⊥ b)", "relative_intensity": 0, "raman_active": false, "kinetic_energy": "Ru 55%, Ag 33%"}, {"frequency_cm-1": 288, "symmetry": "Ag", "relative_intensity": null, "raman_active": true, "kinetic_energy": "O 100%"}, {"frequency_cm-1": 326, "symmetry": "Bg", "relative_intensity": null, "raman_active": true, "kinetic_energy": "O 90%"}, {"frequency_cm-1": 338, "symmetry": "Au (∥ b)", "relative_intensity": 0, "raman_active": false, "kinetic_energy": "O 98%"}, {"frequency_cm-1": 351, "symmetry": "Bu (⊥ b)", "relative_intensity": 14, "raman_active": false, "kinetic_energy": "O 81%, Ru 17%"}, {"frequency_cm-1": 354, "symmetry": "Au (∥ b)", "relative_intensity": 4, "raman_active": false, "kinetic_energy": "O 92%"}, {"frequency_cm-1": 389, "symmetry": "Ag", "relative_intensity": null, "raman_active": true, "kinetic_energy": "O 98%"}, {"frequency_cm-1": 397, "symmetry": "Bg", "relative_intensity": null, "raman_active": true, "kinetic_energy": "O 96%"}, {"frequency_cm-1": 402, "symmetry": "Bu (⊥ b)", "relative_intensity": 48, "raman_active": false, "kinetic_energy": "O 72%, Ru 22%", "motion": "stretches Ru–O"}, {"frequency_cm-1": 407, "symmetry": "Au (∥ b)", "relative_intensity": 45, "raman_active": false, "kinetic_energy": "O 75%, Ru 25%"}, {"frequency_cm-1": 409, "symmetry": "Bu (⊥ b)", "relative_intensity": 6, "raman_active": false, "kinetic_energy": "O 94%"}, {"frequency_cm-1": 490, "symmetry": "Ag", "relative_intensity": null, "raman_active": true, "kinetic_energy": "O 100%"}, {"frequency_cm-1": 545, "symmetry": "Ag", "relative_intensity": null, "raman_active": true, "kinetic_energy": "O 100%", "motion": "stretches Ag–O and Ru–O"}, {"frequency_cm-1": 550, "symmetry": "Bu (⊥ b)", "relative_intensity": 100, "raman_active": false, "kinetic_energy": "O 84%", "motion": "stretches Ag–O"}, {"frequency_cm-1": 551, "symmetry": "Au (∥ b)", "relative_intensity": 14, "raman_active": false, "kinetic_energy": "O 96%", "motion": "stretches Ru–O and Ag–O"}, {"frequency_cm-1": 566, "symmetry": "Bg", "relative_intensity": null, "raman_active": true, "kinetic_energy": "O 92%", "motion": "stretches Ag–O"}, {"frequency_cm-1": 573, "symmetry": "Bu (⊥ b)", "relative_intensity": 19, "raman_active": false, "kinetic_energy": "O 91%", "motion": "stretches Ag–O"}, {"frequency_cm-1": 657, "symmetry": "Ag", "relative_intensity": null, "raman_active": true, "kinetic_energy": "O 100%", "motion": "stretches Ru–O and Ag–O"}]}}, "ground_state": {"method": "r²SCAN", "program": "dft", "energy_above_hull_meV_per_atom": 38, "magnetic_order": "antiferromagnetic"}, "notes_on_the_results": {"notes": ["No line or strength counts as a value, since the structure is unstable.", "The Born charges, as means over directions and each element's atoms, are 0.88 for Ag, 2.56 for Sr, 6.01 for Ru and −2.29 for O. A line's dipole needn't follow from the mean Born charges, since their principal values run from 0.15 to 2.09 for Ag, from 1.72 to 3.05 for Sr and from −4.03 to −1.25 for O.", "An imaginary frequency means that in r²SCAN the crystal would distort along that vibration. Moving the atoms along the vibration at 29i cm⁻¹ would lower the space group to P-1.", "The remaining notes are on the crystal's structure and ground state.", "Without a U, the gap in r²SCAN of a compound with moments on an open d shell can be several times too narrow.", "The ground state leaves out spin–orbit coupling, which is strong on Ru, and can change or remove the moments, and with them the order and any gap."]}, "run_times": {"this_property": ["r²SCAN finite-difference Γ-point phonons with their ground state (24 atoms, 60 k-points, spin-polarised): 13 min on 16 vCPUs (AMD EPYC).", "r²SCAN single point with Berry-phase polarisation, 21 runs (24 atoms, 108 k-points, spin-polarised): 28 to 76 s each on 16 vCPUs (AMD EPYC), summing to 20 min.", "HSE06 single point (24 atoms, 24 k-points, spin-polarised): 1.8 min on 16 vCPUs (AMD EPYC).", "HSE06 DFPT permittivity and Born charges with their ground state (24 atoms, 24 k-points, further k-points of its own for the field's response, spin-polarised): 24 min on 32 vCPUs (Intel Xeon).", "Together these used 22 vCPU-hours."]}}